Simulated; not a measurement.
{"formula": "VRuAs", "space_group": "Pnma", "property": "Bader charges", "method": {"name": "r²SCAN, with Bader's analysis of the density", "program": "our DFT code", "known_error": "In our tests on over 100 crystals, our DFT code's and VASP's mean charges of an element differed by 0.01 e in the median, and by about 0.3 e at most, in perchlorates, where our DFT code's match a calculation with all the electrons."}, "notes": ["A Bader charge is not an oxidation state: in a salt it's usually smaller, and in an alloy it also counts how the atoms share the space.", "Our own script averages the atoms' charges, and gives any maximum of the density on a bond between two like atoms of a non-metal or metalloid to those atoms.", "Electrons between the atoms, as in an electride, count as an atom's unless the density has a maximum there.", "The remaining notes are on the crystal's structure and ground state.", "r²SCAN can give a metal moments that are too large, or that the real one lacks, and can choose the wrong order.", "r²SCAN's large moments on V made several metals' volumes over 5% too large in our tests."], "structure": {"cell": {"a": 6.185, "b": 3.963, "c": 7.15}, "sites": [["V", "4c", 0.0243, 0.25, 0.1773], ["Ru", "4c", 0.1557, 0.25, 0.5543], ["As", "4c", 0.2665, 0.25, 0.8743]], "relaxed_in": "r²SCAN", "starting_structure": "a calculated one from the Open Quantum Materials Database"}, "values": {"mean_charges_e": {"V": 1.14, "Ru": -0.54, "As": -0.6}, "mean_basin_volumes_Å3": {"V": 10.8, "Ru": 16.7, "As": 16.2}}, "ground_state": {"method": "r²SCAN", "program": "our DFT code", "energy_above_hull_meV_per_atom": 18, "magnetic_order": "antiferromagnetic"}, "notes_on_the_results": {"notes": ["The remaining notes are on the crystal's structure and ground state.", "The crystal lies 18 meV per atom above another structure of this formula, one from OQMD in space group F-43m."]}, "run_times": {"this_property": ["Our DFT code, r²SCAN single point with Bader charges (12 atoms, 540 k-points, spin-polarised): 93 s on 16 vCPUs (Intel Xeon)."]}}